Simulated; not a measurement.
{"formula": "DyRu2P2", "space_group": "I4/mmm", "property": "orbital make-up of the electronic states", "method": {"name": "r²SCAN, with Löwdin's projections of the states", "program": "our DFT code", "known_error": "In our tests on 61 crystals, our DFT code and VASP agreed within 0.05 eV on a centre and 1 point on a share nine times in ten, but another choice of orbitals often changes a share by 10 to 60% of itself, and typically moves a centre by 0.1 eV, or by 0.3 for an early metal's d and 0.7 for a metal's p."}, "notes": ["Our DFT code projects the states on free atoms' orbitals, made orthogonal by Löwdin's method, and our own script averages over energy, so counts and shares are approximate.", "A shell's centre is the mean energy of the middle 80% of its filled states, over all its element's atoms, and its marks are the means around their 10% and 90% points. Its count includes its share of the bonds, so a formally empty shell has one too.", "Energies are from the Fermi level, and states are counted down to −12 eV, or −17 for Dy 5d and P 3p. A shell may have gaps between its marks, so its centre is a mean and needn't be a level. Weight in a distant band can pull a mark far out, and the centre too.", "Densities of states are of both spins, and are converged to about 5%, except beside narrow peaks and in dips. Those at the Fermi level are averaged over about 0.1 eV, so beside a steep edge they take in its tail.", "The rest of the states lies in shells that aren't named, such as most elements' outer s, or in no orbital, as between the atoms. Most metals' empty p shells aren't projected on, so their neighbours' counts and shares take in part of that weight.", "The d shell of Dy is wide enough to take in part of the neighbours' states, so its weight in the filled states and at the Fermi level can be too high.", "The remaining notes are on the crystal's structure and ground state.", "Dy is calculated as trivalent, with its 4f electrons held in the core, so their moment and levels are left out. Its PAW file is pslibrary's, regenerated with an added f projector that was set by agreement with VASP."], "values": {"filled_shells": {"Dy 5d": {"electrons_per_atom": 2.2, "centre_eV": -3.41, "lower_mark_eV": null, "upper_mark_eV": -0.6}, "Ru 4d": {"electrons_per_atom": 7.4, "centre_eV": -3.29, "lower_mark_eV": -6.3, "upper_mark_eV": -1.1}, "P 3p": {"electrons_per_atom": 3.4, "centre_eV": -5.57, "lower_mark_eV": -7.7, "upper_mark_eV": -2.7}}, "states_at_the_fermi_level_per_eV_per_atom": 0.37, "mean_states_per_eV_per_atom_in_ranges_from_the_fermi_level": {"−1.5 to 0 eV": 0.5, "−0.3 to 0 eV": 0.37, "0 to 0.3 eV": 0.3, "0 to 1.5 eV": 0.5}, "shares_at_the_fermi_level_percent": {"Ru 4d": 50, "Dy 5d": 23, "P 3p": 15, "the rest": 12}, "states_at_the_fermi_level_per_eV_per_atom_of_its_element": {"Dy 5d": 0.42, "Ru 4d": 0.46, "P 3p": 0.13}}, "structure": {"cell": {"a": 4.029, "c": 9.526}, "sites": [["Dy", "2a", 0, 0, 0], ["Ru", "4d", 0, 0.5, 0.25], ["P", "4e", 0, 0, 0.3746]], "relaxed_in": "r²SCAN", "starting_structure": "a calculated one from the Materials Project"}, "ground_state": {"method": "r²SCAN", "program": "our DFT code", "energy_above_hull_meV_per_atom": 0, "magnetic_order_without_4f_moments": "none"}, "notes_on_the_results": {"notes": ["Part of Dy 5d lies far down, among the s bands, which pull its lower mark down to −9.7 eV, so that isn't given as a value.", "Within 1.5 eV of the Fermi level the density of states, per eV and atom and averaged over about 0.1 eV, is highest (0.91) at +1.30 eV. Within 1.5 eV of the Fermi level it is lowest (0.29) at +0.15 eV."]}, "run_times": {"this_property": ["Our DFT code, r²SCAN single point with density of states (5 atoms, 10×10×10 k-mesh, 18×18×18 k-mesh for the density of states): 29 s on 4 vCPUs (AMD EPYC)."]}}